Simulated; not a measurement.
{"formula": "WMoTeSe2S", "space_group": "P3m1", "property": "optical response and colour of a metal", "method": {"name": "r²SCAN+rVV10", "program": "dft", "known_error": "In our tests on 21 metals, its reflectance near 633 nm missed the measured one by 4 percentage points in the median, but by 19 to 28 in copper, TiN and AuAl₂, and in an earlier test by 38 in VN."}, "notes": ["The spectrum is that of independent particles, without local fields or spin–orbit coupling. The free electrons' damping isn't calculated, but taken as 0.1 eV. The transitions between bands are smeared by 0.1 eV, and their lifetimes, which would smooth peaks and dips, are left out.", "A reflectance is a flat surface's at normal incidence, and the colour is that of its mirror reflection in daylight. They and ε are means over polarisations. The film is free-standing and has that mean ε, and the sunlight is AM1.5G. The sphere is far smaller than the wavelength, and a value for a range is a mean over photon energy.", "Local fields would change ε most for light polarised perpendicular to its layers."], "caution": "Some of these results are doubtful; see the notes after them.", "structure": {"cell": {"a": 3.324, "c": 26.485}, "sites": [["W", "1a", 0, 0, 0], ["W", "1b", "1/3", "2/3", 0.2621], ["Mo", "1a", 0, 0, 0.5233], ["Mo", "1b", "1/3", "2/3", 0.7615], ["Te", "1a", 0, 0, 0.1907], ["Te", "1a", 0, 0, 0.3334], ["Se", "1b", "1/3", "2/3", 0.0626], ["Se", "1b", "1/3", "2/3", 0.4609], ["Se", "1b", "1/3", "2/3", 0.5856], ["Se", "1b", "1/3", "2/3", 0.9374], ["S", "1a", 0, 0, 0.7045], ["S", "1a", 0, 0, 0.8185]], "relaxed_in": "r²SCAN+rVV10", "starting_structure": "a calculated one from the Alexandria database"}, "values": {"unscreened_plasma_energy_of_free_electrons_eV": null, "polarisation_of_plasmon_and_onset": "none, as they are those of the mean ε", "lowest_plasmon_eV": null, "interband_onset_eV": 1.19, "reflectance_percent": {"450 nm": 45, "550 nm": 43, "633 nm": 41, "650 nm": 40}, "permittivity_at_633_nm": {"ε1": 19, "ε2": 7.3}, "interband_ε2": {"0.5 eV": 0.0, "0.75 eV": 0.01, "1 eV": 0.12, "1.25 eV": 1.8, "1.5 eV": 4.2, "2 eV": 7.8, "3 eV": 15, "5 eV": 14}, "colour_CIELAB": {"L*": 71, "a*": -1, "b*": -2, "C*": 2}, "sunlight_absorbed_by_an_opaque_piece_percent": 60, "daylight_through_a_10_nm_film_percent": 29, "width_of_hyperbolic_range_eV": 0.0, "absorption_of_a_small_sphere_in_water_um2_per_um3": {"400 to 700 nm": 5.8, "700 to 1350 nm": 0.71}, "mean_interband_ε2_from_800_to_2500_nm": 1.1}, "ground_state": {"method": "r²SCAN+rVV10", "program": "dft", "energy_above_hull_meV_per_atom": 80, "magnetic_order": "none"}, "notes_on_the_results": {"notes": ["In this method it is a semimetal, whose few free carriers depend on how the Fermi level is smeared. Their plasma energy comes out about 0.5 eV (0.6 across c and 0.0 along c), which is too rough to count as a value, and the plasmon gets none either.", "Up to 8 eV, the mean ε₂ of the transitions between bands has local peaks of 16 at 2.7 eV and 15 at 4.6 eV. It first reaches 1 at 1.19 eV.", "At 633 nm, by axis, ε is 22 + 10i across c and 13 + 1.6i along c. Depending on the polarisation, it reflects 45% across c and 33% along c, a contrast of 13 points by the unrounded values.", "The absorption of a small sphere of it in water has no strong, clear peak between 0.5 and 5 eV, but rises to 35 μm² per μm³ by 5 eV. The sphere's plasmon needs ε₁ near −3.5 and a small ε₂.", "From 4.56 eV to 5.89 eV, ε₁ is negative for one polarisation and positive for another, and that is the widest of several such stretches. But to count as hyperbolic it has to be larger in size than ε₂ in both, and no such range is 0.05 eV wide. Within that stretch it comes nearest at 5.72 eV, where ε is −2.8 + 11i across c and 2.1 + 13i along c.", "The remaining notes are on the crystal's structure and ground state.", "The crystal's relaxation moved far from the starting structure.", "Another structure of this formula, one from the Materials Project in space group P3m1 too but with its atoms arranged differently, lies 35 meV per atom below the crystal.", "The ground state's bands, in r²SCAN+rVV10, touch or overlap only slightly, and that functional can close a real gap.", "Spin–orbit coupling takes the ground state's density of states at the Fermi level from 0.05 to 0.08 per eV per atom."]}, "run_times": {"this_property": ["r²SCAN+rVV10 single point with independent-particle optics (12 atoms, 338 k-points, 175 bands, k·p interpolation between the k-points): 53 s on 16 vCPUs (AMD EPYC)."]}}